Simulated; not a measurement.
{"formula": "Y4GeN3", "space_group": "P6_3/mmc", "property": "optical response and colour of a metal", "method": {"name": "r²SCAN", "program": "dft", "known_error": "In our tests on 21 metals, its reflectance near 633 nm missed the measured one by 4 percentage points in the median, but by 19 to 28 in copper, TiN and AuAl₂, and in an earlier test by 38 in VN."}, "notes": ["The spectrum is that of independent particles, without local fields or spin–orbit coupling. The free electrons' damping isn't calculated, but taken as 0.1 eV. The transitions between bands are smeared by 0.1 eV, and their lifetimes, which would smooth peaks and dips, are left out.", "A reflectance is a flat surface's at normal incidence, and the colour is that of its mirror reflection in daylight. They and ε are means over polarisations. The film is free-standing and has that mean ε, and the sunlight is AM1.5G. The sphere is far smaller than the wavelength, and a value for a range is a mean over photon energy.", "The lowest plasmon is taken as the first energy at which ε₁ rises through zero with an ε₂ under 2, or under 5 if that zero is sharp. The strongest peak of energy loss can lie far higher. Over 8 eV ε₁ often grazes zero, so the plasmon can be many eV wide, and another zero could have counted. Its energy hasn't been tested against measurement."], "structure": {"cell": {"a": 3.49, "c": 25.625}, "sites": [["Y", "4e", 0, 0, 0.1611], ["Y", "4f", "1/3", "2/3", 0.0535], ["Ge", "2c", "1/3", "2/3", 0.25], ["N", "2a", 0, 0, 0], ["N", "4f", "1/3", "2/3", 0.6123]], "relaxed_in": "r²SCAN", "starting_structure": "a calculated one from the Open Quantum Materials Database"}, "values": {"unscreened_plasma_energy_of_free_electrons_eV": 3.2, "least_unscreened_plasma_energy_over_polarisations_eV": 1.31, "polarisation_of_plasmon_and_onset": "across c", "lowest_plasmon_eV": 13.2, "interband_onset_eV": null, "reflectance_percent": {"450 nm": 28, "550 nm": 37, "633 nm": 44, "650 nm": 46}, "permittivity_at_633_nm": {"ε1": -1.8, "ε2": 6.7}, "interband_ε2": {"0.5 eV": 26, "0.75 eV": 24, "1 eV": 25, "1.25 eV": 19, "1.5 eV": 14, "2 eV": 6.3, "3 eV": 6.3, "5 eV": 5.0}, "plasmonic_quality_−ε1/ε2_at_633_nm": 0.26, "colour_CIELAB": {"L*": 67, "a*": 6, "b*": 11, "C*": 13}, "sunlight_absorbed_by_an_opaque_piece_percent": 53, "daylight_through_a_10_nm_film_percent": 58, "width_of_hyperbolic_range_eV": 0.0, "absorption_of_a_small_sphere_in_water_um2_per_um3": {"400 to 700 nm": 26, "700 to 1350 nm": 9.1}, "mean_interband_ε2_from_800_to_2500_nm": 21}, "ground_state": {"method": "r²SCAN", "program": "dft", "energy_above_hull_meV_per_atom": 75, "magnetic_order": "none"}, "notes_on_the_results": {"notes": ["The free electrons' plasma energy is 3.20 eV (3.8 across c and 1.3 along c). The plasmon is given for light polarised across c, where the crystal conducts best. That polarisation's ε₁ first rises through zero at 2.47 eV, but with an ε₂ of 4.8 that is too damped to count as a plasmon. With such a loss a zero counts only if its width is under a fifth of its energy, and this one's width is 1.28 eV. The lowest zero that is sharp, or has little loss, is the plasmon at 13.20 eV.", "Up to 8 eV, the mean ε₂ of the transitions between bands has local peaks of 6.3 at 3.0 eV and 6.1 at 3.9 eV. For light polarised across c, the ε₂ of the transitions between bands is already over 1 at 0.3 eV, the lowest energy that is looked at, so no onset is given. A clear window, in which it stays under 1 just above the plasmon, is looked for only where the plasmon lies under 5 eV.", "At 633 nm, by axis, ε is −4.7 + 7.7i across c and 4.1 + 4.8i along c. Depending on the polarisation, it reflects 55% across c and 23% along c, a contrast of 31 points by the unrounded values.", "Between 0.5 and 5 eV, a small sphere of it in water absorbs with its most prominent peak at 3.16 eV, where its cross-section for each volume is 32 μm² per μm³ and ε is 0.86 + 4.3i for the polarisation that absorbs most. By 5 eV that cross-section has risen further, to 43. The sphere's plasmon needs ε₁ near −3.5 and a small ε₂.", "From 0.3 eV, the lowest energy that is looked at, to 1.29 eV, ε₁ is negative for one polarisation and positive for another, and that is the widest of several such stretches. But to count as hyperbolic it has to be larger in size than ε₂ in both, and no such range is 0.05 eV wide. Within that stretch it comes nearest at 0.49 eV, where ε is −33 + 42i across c and 15 + 19i along c."]}, "run_times": {"this_property": ["r²SCAN single point with independent-particle optics (16 atoms, 294 k-points, 121 empty bands): 41 min on 4 vCPUs (AMD EPYC)."]}}